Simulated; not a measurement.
{"formula": "Rh5Si3", "space_group": "Pbam", "property": "plasma frequency and Fermi velocity", "method": {"name": "r²SCAN", "program": "The DFT code and BoltzTraP2 26.3.1", "known_error": "In our tests on 28 metals, its plasma frequencies missed the measured ones by 13% in the median and were mostly too high, most of all in the magnets Fe and FeSn, at 1.7 and 2.6 times the measured."}, "notes": ["BoltzTraP2 interpolated the bands from 448 irreducible k-points. The sums over the Fermi surface are at 300 K, without spin–orbit coupling. The plasma frequency is Drude's, unscreened. All electrons are taken to have one mean free path λ, which isn't calculated. Correlations that make electrons heavier are left out."], "values": {"plasma_frequency_eV": 2.74, "rms_fermi_velocity_1e5_m_per_s": 2.7, "resistivity_times_mean_free_path_1e-16_ohm_m2": 19.4, "lowest_plasma_frequency_eV": 2.11, "highest_plasma_frequency_eV": 3.02, "resistivity_times_mean_free_path_along_best_axis_1e-16_ohm_m2": 16.4, "resistivity_times_mean_free_path_along_worst_axis_1e-16_ohm_m2": 29.9}, "structure": {"cell": {"a": 5.347, "b": 10.217, "c": 3.868}, "sites": [["Rh", "2a", 0, 0, 0], ["Rh", "4g", 0.1605, 0.2875, 0], ["Rh", "4h", 0.1662, 0.6074, 0.5], ["Si", "2c", 0, 0.5, 0], ["Si", "4h", 0.094, 0.8447, 0.5]], "relaxed_in": "r²SCAN", "starting_structure": "a calculated one from the Materials Project"}, "ground_state": {"method": "r²SCAN", "program": "dft", "energy_above_hull_meV_per_atom": 42, "magnetic_order": "none"}, "notes_on_the_results": {"notes": ["The plasma frequency is 3.02 eV along a, 2.99 along c and 2.11 along b, with a root mean square of 2.74. On their own k-mesh, these sums have 0.52 states per eV and atom at the Fermi level.", "The resistivity times λ is 16.4 × 10⁻¹⁶ Ω m² along a, 16.5 along c and 29.9 along b, with a harmonic mean of 19.4."]}, "run_times": {"this_property": ["r²SCAN single point with band energies, 5 runs (16 atoms, 210 k-points): from 11 s (bands at 80 k-points) to 23 s (bands at 448 k-points) on 16 vCPUs (AMD EPYC), summing to 86 s.", "BoltzTraP2, band interpolation and Boltzmann transport, 3 runs (16 atoms): from 3 s (6 bands, 80 irreducible k-points) to 5 s (7 bands, 448 irreducible k-points) on 4 vCPUs (AMD EPYC), summing to 11 s.", "Together these used 24 vCPU-minutes."]}}